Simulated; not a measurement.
{"formula": "CaSnF6", "space_group": "Fm-3m", "property": "point defect", "of": {"defect": "interstitial H"}, "method": {"name": "r²SCAN supercell at one k-point, searched from several starting structures in PBEsol, corrected for its size, and set against HSE06's band edges", "program": "VASP 6.6.1, with our DFT code for the band edges and the permittivity, and pydefect 0.10.1 for the correction", "known_error": "This sort of defect wasn't checked systematically, but donors' levels deeper than 0.1 eV were 0.4 eV from measured ones on average, and anion vacancies' 0.6 eV; formation energies were 0.5 eV off for Schottky and Frenkel pairs, nearly all in halides, and a like calculation of neutral oxygen vacancies was 0.8 eV off."}, "notes": ["Charges from +1 to −1 were calculated, in a supercell of 48 atoms whose images lie 10.3 Å apart. There, at one mean-value k-point, away from Γ, VASP relaxed eight defect structures with PBEsol, and then, with r²SCAN, the best at each charge that the defect held. A relaxation stops, often at its first step in the second functional, once it is predicted to gain under 4 meV more in the first or 8 meV in the second, and that gain is counted. One that runs out of steps may have up to 50 meV left. The size correction (after Kumagai and Oba) uses a static permittivity of 4.4.", "Only its likeliest places were calculated, so a lower one may have been missed. Only the nearest neighbours are listed, so longer bonds may be left out.", "The remaining notes are on the crystal's structure and ground state.", "The gap of a halide in r²SCAN is typically 25 to 35% too narrow, by our tests."], "caution": "Some of these results are doubtful; see the notes after them.", "values": {"stable_charges": null, "transition_levels": null, "formation_energy_with_fermi_level_at_valence_band_top_eV": null, "formation_energy_with_fermi_level_in_mid_gap_eV": null}, "structure": {"cell": {"a": 8.427}, "sites": [["Ca", "4a", 0, 0, 0], ["Sn", "4b", 0.5, 0.5, 0.5], ["F", "24e", 0.2664, 0, 0]], "relaxed_in": "r²SCAN", "starting_structure": "a calculated one from the Materials Project"}, "ground_state": {"method": "r²SCAN", "program": "our DFT code", "energy_above_hull_meV_per_atom": 0, "magnetic_order": "none"}, "notes_on_the_results": {"notes": ["The band edges are HSE06's, by our DFT code, 8.1 eV apart. Aligned by the mean electrostatic potential, HSE06's valence-band top lies 1.12 eV below r²SCAN's, and its conduction-band bottom 0.28 eV above r²SCAN's, whose gap is 6.69 eV with the supercell's settings. These values leave out spin–orbit coupling, which hardly changes the ground state's gap. Unless it is said below, a deep level stays put while those edges move, so its depth changes by that edge's shift.", "The defect's levels aren't settled, since at a charge of 0 the whole cell rearranged. Started from the same rearrangement, the perfect supercell gains nothing that matters in PBEsol, so the rearrangement is the defect's own, and reaches too far for this cell.", "The study goes on without counting those runs of the defect, so none of the numbers below is settled. As the Fermi level rises through the gap, the defect's charge goes from +1 to 0, then −1. (+1/0) lies 4.59 eV above the valence-band top and 3.51 eV below the conduction-band bottom: its electron traps itself on a single Sn (one with 6 F neighbours). That comes from the closed shell's own orbital, counted from the band edge, which avoids the self-interaction that spreads such a carrier. This level moves with that edge, so HSE06's shift is no part of its depth. (0/−1) isn't settled: it comes out 7.34 eV above the valence-band top and 0.76 eV below the conduction-band bottom, but would move towards the trapped electron's level by as much as that one is too deep. The crossing (+1/−1) doesn't depend on that, and lies 5.96 eV above the valence-band top. A missing state could only deepen the donor level.", "At a charge of +1, it has 2 F at 1.13 to 1.18 Å. At a charge of −1, it has 1 Sn at 1.70 Å. At a charge of 0 the defect has the trapped electron. 52% of its orbital is on one Sn, with 41% in all on four F nearby. The Sn's 6 bonds to F, of 1.95 to 2.16 Å, lengthen by between 0.04 and 0.77 Å. The Sn moves 0.22 Å relative to those neighbours. Another bond of 1.13 Å, between one F and one H, shortens by 0.18 Å.", "Formation energy, not settled: 0.75 eV with the Fermi level in mid-gap (−3.30 eV at the valence-band top and 0.53 eV at the conduction-band bottom), under the conditions of growth that favour the defect most, with a chemical potential, counted from the element at 0 K, of −0.71 eV for H, in equilibrium with H₂ gas at 1000 K and 1 bar. Steam and other gaseous compounds are counted only as solids at 0 K, so in a crystal that hydrogen reduces easily the true energy is higher. Where the energy is below zero, the defect would form until it had moved the Fermi level. From H₂ gas at 1000 K and 1 bar, whatever else that would form, H⁺ costs −3.30 eV with the Fermi level at the valence-band top.", "At a charge of 0 the defect can capture a hole from the valence-band top, which frees 4.59 eV. Its luminescence isn't settled, since its levels aren't, so these numbers are only for information. The atoms then move, by 11.0 amu^½ Å in mass-weighted distance, and give 2.60 eV to phonons, so the emission peaks at 1.99 eV. Of that relaxation, 0.60 eV is the correction for the cell's size, mostly for the ions' polarisation beyond it. The motion and its forces are only those within the cell. By the forces that set off that motion, the phonons' mean energy is 48 meV, and so the Huang–Rhys factor is 54. That makes the band 0.83 eV wide at half its height in the cold, and 0.97 eV at 300 K. The two states' parabolas cross 0.38 eV up, which is the classical barrier to capture without light. Any error in HSE06's gap passes into these energies.", "These further numbers aren't settled. A state at a charge of 0 isn't counted, since the whole cell rearranged. If it is counted, then by r²SCAN's own states, at +1, 0 and −1, without the trapped one, the uncounted state at a charge of 0 misses being stable by 0.19 eV.", "Another form of this crystal is 2 meV per atom lower, so this one may be unstable to a distortion that this supercell can't hold."]}, "run_times": {"this_property": ["Our DFT code, HSE06 single point (8 atoms, 4×4×4 k-mesh): 12 s on 16 vCPUs (AMD EPYC).", "Our DFT code, r²SCAN single point with band energies (8 atoms, 5×5×5 k-mesh, bands at 4 k-points): 5 s on 4 vCPUs (AMD EPYC).", "Our DFT code, r²SCAN DFPT Γ-point phonons, permittivity and Born charges with their ground state (8 atoms, 4×4×4 k-mesh, further k-points of its own for the field's response): 27 s on 4 vCPUs (AMD EPYC).", "pydefect, finite-size charge corrections, 14 runs: 1 to 3 s each on 4 vCPUs (AMD EPYC), summing to 26 s.", "Its runs, timed or not, include those on the perfect crystal, and any on an element, but not those behind its hull of competing phases."]}}